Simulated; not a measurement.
{"formula": "K2CaHgBr6", "space_group": "R3", "property": "refractive index and optical absorption", "method": {"name": "r²SCAN+rVV10 by independent particles, moved to HSE06's gap, without excitons, local fields, phonons or spin–orbit coupling", "program": "dft", "known_error": "In our tests on 54 crystals with direct gaps over 1.2 eV, it missed the refractive index measured below the gap by 3% on average, while Abbe numbers were about a quarter too high, and absorption near the edge was often only half the measured."}, "notes": ["If p, d or f levels of Hg form a band edge, spin–orbit coupling mixes them, which can brighten a weak or forbidden transition, though not one that parity forbids, and can shrink the spread between polarisations.", "The onsets share the error of HSE06's gap. In our tests on 150 semiconductors to which it gave 1 to 4 eV, HSE06 missed the measured gap by 0.3 eV on average, and was up to about 1 eV too narrow in ionic ones.", "The remaining notes are on the crystal's structure and ground state.", "The gap of a halide in r²SCAN+rVV10 is typically 25 to 35% too narrow, by our tests."], "caution": "Some of these results are doubtful; see the notes after them.", "structure": {"cell": {"a": 7.791, "c": 18.831}, "sites": [["K", "3a", 0, 0, 0], ["K", "3a", 0, 0, 0.4964], ["Ca", "3a", 0, 0, 0.7247], ["Hg", "3a", 0, 0, 0.2253], ["Br", "9b", 0.0769, 0.3377, 0.3007], ["Br", "9b", 0.081, 0.735, 0.8021]], "relaxed_in": "r²SCAN+rVV10", "starting_structure": "a calculated one from the Alexandria database"}, "values": {"refractive_index_at_long_wavelengths": 1.84, "electronic_permittivity": 3.39, "refractive_index_at_589_nm": 1.91, "refractive_index_at_589_nm_by_polarisation": {"across c": 1.91, "along c": 1.9}, "birefringence_at_long_wavelengths": 0.015, "birefringence_at_589_nm": 0.013, "abbe_number": 17, "onset_of_direct_absorption_at_1_per_μm_eV": 3.5, "onset_above_band_gap_eV": 0.24, "onset_of_direct_absorption_at_10_per_μm_eV": 3.79, "direct_absorption_at_589_nm_per_μm": 0, "efficiency_of_an_ideal_solar_cell_0.5_μm_thick_by_direct_absorption_percent": 1.2}, "ground_state": {"method": "r²SCAN+rVV10", "program": "dft", "energy_above_hull_meV_per_atom": 54, "magnetic_order": "none"}, "notes_on_the_results": {"notes": ["Every transition is moved up by 0.67 eV, which makes the least direct gap 3.45 eV, as in HSE06. The band gap in HSE06 is 3.26 eV, and without phonons nothing is absorbed between the two.", "The transition across r²SCAN+rVV10's least direct gap, at Γ, is weak: its Kane energy 2|p|²/m is 0.04 eV, as a mean over polarisations (0.06 across c and 0.00 along c). That is summed over the 2 transitions within about 0.03 eV of the lowest. The first transition at that point whose mean Kane energy is 1 eV or more lies 0.08 eV higher.", "Some polarisation reaches 1 per μm at 3.46 eV, and at 3.62 eV all of them do, a spread of 0.16 eV. By axis, it is first reached at 3.62 eV across c and 3.46 eV along c.", "Up to 10 eV, the mean ε₂, smoothed by 0.1 eV, has peaks of 2.6 at 4.2 eV, 4.1 at 5.7 eV, 4.6 at 7.9 eV and 3.7 at 9.2 eV.", "Spin–orbit coupling, which is left out, narrows the least direct gap by 0.06 eV, and may move the onsets by as much."]}, "run_times": {"this_property": ["HSE06 single point with band energies (10 atoms, 3×3×3 k-mesh, bands at 4 k-points): 41 s on 16 vCPUs (Intel Xeon).", "r²SCAN+rVV10 single point with independent-particle optics (10 atoms, 4×4×4 k-mesh, 108 bands, k·p interpolation between the k-points): 49 s on 4 vCPUs (Intel Xeon).", "r²SCAN+rVV10 single point with independent-particle optics (10 atoms, 4×4×4 k-mesh, 1 k-point for the optics, 29 empty bands): 42 s on 4 vCPUs (Intel Xeon).", "Together these used 17 vCPU-minutes."]}}